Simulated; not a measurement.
{"material": "AlN with Lu on 33.3% of the cation sites, as a (0001) film at +2% biaxial strain", "wanted": "its permittivity, stiffness and piezoelectric constants", "series": ["AlN with 16 X on cation sites, in a cell of 48 formula units, as a film at +2% strain: the element X changes", "AlN with n Lu on cation sites, in a cell of 48 formula units, as a film at +2% strain: the number n changes", "AlN with 16 Lu on cation sites, in a cell of 48 formula units, as a film: the strain changes"], "method": "Plane-wave PAW DFT in our DFT code, at 0 K, in a neutral periodic cell of 48 formula units, Al32Lu16N48, with a smooth cutoff centred at 570 eV (510 in HSE06). Structures were searched with the learned potential PET-MAD, and relaxed on the forces of r²SCAN+rVV10. The cations are in one fixed quasi-random arrangement. The film is a bulk cell with no surfaces, whose plane is held at this strain from the same composition's stress-free wurtzite phase (positive is tensile). Its height is free. Values in r²SCAN, PBEsol and LDA are each relaxed again in that functional, on its own lattice. Gaps are between the last filled and the first empty level on four k-points that include Γ, after a search for lower electronic states, and HSE06's are on the r²SCAN+rVV10 structures. Optical permittivities and Born charges are by perturbation theory, on k-points that our DFT code refines. The ions' harmonic response, the stiffness and the Berry phases are by finite differences on the k-point (¼, ¼, ¼).", "definitions": "Permittivities are relative and at fixed strain, stiffnesses are at fixed field, and piezoelectric constants are the proper ones. All are those of one domain, with no part from moving walls, hopping defects or a change of phase. Axis 3 is c, from a cation to the anion that it bonds along c, and the tensors are averaged about it. d33f = e33/C33 and e31f = e31 − e33·C13/C33 are a clamped film's, kt² = e33²/(e33² + ε₀·ε33·C33), and the sound speed is the longitudinal one at open circuit. Stiffnesses are the slopes of the stress in the strained state, and C13 is that of σ3. The effective polar frequency is that at which one vibration with all the Born charges' strength would give the ions' part of the permittivity. The shifts are means along axis 3, for a field or a strain along it, and linearity is tested only there. Coordinations are Hoppe's effective ones.", "known_errors": ["Mean errors of r²SCAN+rVV10 against measurements at room temperature, with marks that were set beforehand: undoped wurtzites' stiffness, 5% on 15 values (mark 10%); undoped wurtzites' piezoelectric constants, 17% on 6 values (mark 20%); undoped wurtzites' static permittivity, 8% on 5 values (mark 15%); AlScN's stiffness, 5% on 14 values (mark 10%) and 8% on 6 changes with doping (mark 50%); AlScN's piezoelectric constants e, 10% on 11 values (mark 20%) and 22% on 2 changes with doping (mark 50%); AlScN's piezoelectric constants d, 13% on 7 values (mark 30%); d33 in wurtzite alloys other than AlScN, 57% on 4 values (mark 30%), which misses; their gain in d33, 37% on 6 changes with doping (mark 50%); AlN alloys' coupling, 36% on 7 values (mark 30%) and 65% on 2 changes with doping (mark 50%), which misses; AlN alloys' sound speed, 6% on 5 values (mark 7%) and 20% on 3 changes with doping (mark 50%); AlN alloys' static permittivity, 19% on 8 values (mark 20%); wurtzites' optical permittivity, 12% on 11 values (mark 10%) and 37% on 5 changes with doping (mark 50%), which misses.", "For AlN and its alloys alone, the sizes were off by these amounts: static permittivity −35 to +15% (9 values); constants e −13 to +24% (14 values); constants d −22 to +28% (9 values); coupling −4 to +94% (7 values); stiffness −16 to +14% (19 values); optical permittivity −6 to −3% (3 values).", "Most alloys' measured values are films' or resonators', and laboratories differ by up to about half, so that error may not all be the method's. Strained films, GaN's piezoelectric constants and hosts other than AlN, GaN and ZnO weren't checked against measurements.", "Against denser k-meshes, in three alloys, the semilocal permittivities, stiffnesses and e33 moved by 0.2% at most, and the shears' e by under 2%.", "In 8 polar cells VASP, along our DFT code's patterns of shifts, differed on average by 12.6% in the ions' part of ε33, 1.2% in e33 and 0.3% in C33.", "In 12 nitride alloys, the standard deviation between two or three quasi-random arrangements was 0 to 8% in e33, 1 to 12% in d33f and 0 to 5% in ε33."], "phases": {"wurtzite": {"static_permittivity_33": {"r²SCAN+rVV10": 13.47, "r²SCAN": 13.48, "PBEsol": 14.49, "LDA": 14.19}, "static_permittivity_11": {"r²SCAN+rVV10": 9.62, "r²SCAN": 9.67, "PBEsol": 10.16, "LDA": 9.95}, "optical_permittivity_33": {"r²SCAN+rVV10": 5.24, "r²SCAN": 5.21, "PBEsol": 5.78, "LDA": 5.72}, "optical_permittivity_11": {"r²SCAN+rVV10": 5.04, "r²SCAN": 5.01, "PBEsol": 5.5, "LDA": 5.46}, "e33_C_per_m2": {"r²SCAN+rVV10": 2.68, "r²SCAN": 2.61, "PBEsol": 2.85, "LDA": 2.96}, "e31_C_per_m2": {"r²SCAN+rVV10": -0.7, "r²SCAN": -0.67, "PBEsol": -0.73, "LDA": -0.77}, "e15_C_per_m2": {"r²SCAN+rVV10": -0.17, "r²SCAN": -0.16, "PBEsol": -0.18, "LDA": -0.19}, "d33f_pm_per_V": {"r²SCAN+rVV10": 13.58, "r²SCAN": 13.21, "PBEsol": 16.2, "LDA": 16.07}, "e31f_C_per_m2": {"r²SCAN+rVV10": -2.36, "r²SCAN": -2.25, "PBEsol": -2.68, "LDA": -2.83}, "thickness_coupling_kt2_percent": {"r²SCAN+rVV10": 23.4, "r²SCAN": 22.4, "PBEsol": 26.5, "LDA": 27.4}, "C33_GPa": {"r²SCAN+rVV10": 198, "r²SCAN": 198, "PBEsol": 176, "LDA": 184}, "C11_GPa": {"r²SCAN+rVV10": 267, "r²SCAN": 265, "PBEsol": 254, "LDA": 268}, "C12_GPa": {"r²SCAN+rVV10": 126, "r²SCAN": 122, "PBEsol": 124, "LDA": 133}, "C13_GPa": {"r²SCAN+rVV10": 122, "r²SCAN": 120, "PBEsol": 121, "LDA": 129}, "C44_GPa": {"r²SCAN+rVV10": 102, "r²SCAN": 102, "PBEsol": 97, "LDA": 101}, "sound_speed_along_c_km_per_s": {"r²SCAN+rVV10": 6.51, "r²SCAN": 6.5, "PBEsol": 6.27, "LDA": 6.37}, "gap_eV": {"r²SCAN+rVV10": 3.32, "r²SCAN": 3.36, "PBEsol": 2.76, "LDA": 2.78, "HSE06": 4.07}, "lattice_constants_A": {"r²SCAN+rVV10": [3.378, 4.993], "r²SCAN": [3.382, 5.01], "PBEsol": [3.383, 4.973], "LDA": [3.356, 4.922]}, "what_explains_them_in_r²SCAN+rVV10": {"c_over_a": 1.478, "mean_u": 0.4032, "least_and_most_buckling_of_a_column_A": [0.22, 0.62], "volume_per_cation_site_A3": 24.66, "density_g_per_cm3": 6.081, "by_element": {"Al": {"coordination": 3.9, "bond_A": 1.931, "bader_charge_e": 2.48, "born_charge_11_33_e": [2.64, 2.78], "shift_against_N_pm_per_MV_per_cm": 0.31, "shift_against_N_pm_per_percent_of_strain": 1.23}, "Lu": {"coordination": 4.1, "bond_A": 2.187, "bader_charge_e": 1.93, "born_charge_11_33_e": [2.83, 3.25], "shift_against_N_pm_per_MV_per_cm": 0.48, "shift_against_N_pm_per_percent_of_strain": 2.23}, "N": {"coordination": 3.6, "bond_A": 1.979, "bader_charge_e": -2.3, "born_charge_11_33_e": [-2.71, -2.94]}}, "mean_stress_in_the_plane_GPa": 5.3, "effective_polar_frequency_11_33_per_cm": [557, 449], "ions'_part_of_the_permittivity_33": {"linear": 8.23, "between fields of ±1 MV/cm": 8.22}, "with_the_ions_clamped": {"e33_C_per_m2": -0.35, "C33_GPa": 349}, "ions'_part_of_e33_C_per_m2": {"linear": 3.04, "between strains of ±0.5%": 3.04}}}}, "changes": {"from": "AlN with Lu on 33.3% of the cation sites, as a (0001) film at 0% biaxial strain", "the wurtzite phase's static permittivity along c": {"r²SCAN+rVV10": 1.34, "r²SCAN": 1.33, "PBEsol": 1.6, "LDA": 1.57, "methods_agree_on_the_sign": "yes"}, "the wurtzite phase's e33, in C/m²": {"r²SCAN+rVV10": 0.52, "r²SCAN": 0.52, "PBEsol": 0.6, "LDA": 0.61, "methods_agree_on_the_sign": "yes"}, "the wurtzite phase's d33 with its plane clamped, in pm/V": {"r²SCAN+rVV10": 4.12, "r²SCAN": 4.09, "PBEsol": 5.39, "LDA": 5.26, "methods_agree_on_the_sign": "yes"}, "the wurtzite phase's thickness coupling kt², in %": {"r²SCAN+rVV10": 7.4, "r²SCAN": 7.3, "PBEsol": 8.9, "LDA": 8.9, "methods_agree_on_the_sign": "yes"}, "the wurtzite phase's C33, in GPa": {"r²SCAN+rVV10": -30, "r²SCAN": -31, "PBEsol": -33, "LDA": -33, "methods_agree_on_the_sign": "yes"}}, "r²SCAN+rVV10_structure_of_the_wurtzite_phase": {"cell_A": [[10.133, 0.0, 0.0], [0.0, 11.7, 0.0], [0.0, 0.0, 9.986]], "fractional_positions": {"Al": "0.9983 0.0142 0.0010; 0.1655 0.2414 0.0019; 0.9962 0.1581 0.2523; 0.9921 0.0105 0.5055; 0.1457 0.2556 0.5033; 0.9928 0.1717 0.7535; 0.1610 0.4112 0.7545; 0.9895 0.6736 0.2628; 0.1510 0.9274 0.2592; 0.9873 0.4943 0.5142; 0.9923 0.6710 0.7438; 0.1563 0.9235 0.7527; 0.3310 0.1689 0.2665; 0.5096 0.4058 0.2647; 0.5153 0.2469 0.4967; 0.3419 0.4939 0.0101; 0.5046 0.7454 0.9982; 0.5166 0.9195 0.2623; 0.5189 0.7504 0.5088; 0.5087 0.9087 0.7457; 0.8322 0.2446 0.9980; 0.6739 0.1578 0.2632; 0.6775 0.9968 0.5067; 0.8330 0.2481 0.5076; 0.6767 0.1637 0.7451; 0.8289 0.4114 0.7508; 0.6563 0.4960 0.9986; 0.8396 0.9218 0.2629; 0.6807 0.5019 0.5092; 0.8281 0.7508 0.5106; 0.6744 0.6672 0.7522; 0.8419 0.9250 0.7445", "Lu": "0.1567 0.4092 0.2326; 0.9934 0.4966 0.9756; 0.1569 0.7581 0.0002; 0.1539 0.7569 0.4904; 0.3356 0.9973 0.0035; 0.5033 0.2538 0.0055; 0.3387 0.9972 0.4827; 0.3274 0.1655 0.7292; 0.5072 0.4165 0.7339; 0.3405 0.6740 0.2389; 0.3294 0.4919 0.4820; 0.3344 0.6695 0.7457; 0.6716 0.0001 0.9929; 0.8304 0.4096 0.2461; 0.8301 0.7598 0.9880; 0.6724 0.6672 0.2452", "N": "0.9952 0.0030 0.1954; 0.1639 0.2237 0.1947; 0.9908 0.1686 0.4449; 0.1345 0.4107 0.4488; 0.9999 0.0112 0.6943; 0.1392 0.2588 0.6931; 0.9988 0.1747 0.9455; 0.1841 0.4048 0.9594; 0.9909 0.5246 0.1908; 0.1485 0.7638 0.2276; 0.9744 0.6541 0.4570; 0.1421 0.9361 0.4445; 0.9961 0.4979 0.7135; 0.1472 0.7622 0.7123; 0.9949 0.6693 0.9281; 0.1485 0.9353 0.9426; 0.3393 0.0013 0.2337; 0.5041 0.2413 0.2275; 0.3280 0.1898 0.4616; 0.5272 0.4095 0.4594; 0.3343 0.9773 0.7058; 0.5215 0.2364 0.6878; 0.3230 0.1723 0.9459; 0.4967 0.4292 0.9484; 0.3509 0.4839 0.2146; 0.5097 0.7738 0.1858; 0.3526 0.6798 0.4640; 0.5303 0.9064 0.4507; 0.3119 0.4894 0.6970; 0.5248 0.7518 0.6962; 0.3422 0.6572 0.9772; 0.5039 0.8953 0.9325; 0.6738 0.0005 0.2140; 0.8332 0.2276 0.1904; 0.6757 0.1604 0.4533; 0.8315 0.4112 0.4654; 0.6730 0.9992 0.7005; 0.8335 0.2491 0.6972; 0.6801 0.1732 0.9331; 0.8083 0.4036 0.9463; 0.6493 0.4871 0.1892; 0.8486 0.7675 0.2065; 0.6729 0.6639 0.4614; 0.8384 0.9175 0.4570; 0.6900 0.5115 0.6969; 0.8326 0.7570 0.7047; 0.6542 0.6547 0.9478; 0.8550 0.9348 0.9312"}}, "run_times": ["one phase's search with PET-MAD, and its r²SCAN+rVV10 relaxations in our DFT code (96 atoms): 219 s on 4 vCPUs (AMD EPYC).", "one phase's search with PET-MAD, and its r²SCAN+rVV10 relaxations in our DFT code (96 atoms): 222 s on 8 vCPUs (Intel Xeon).", "one phase's r²SCAN+rVV10 relaxations in our DFT code as a clamped film, with starts and steps from PET-MAD (96 atoms): 133 s on 8 vCPUs (AMD EPYC).", "r²SCAN+rVV10 relaxations and responses to fields and strains, for 1 phase, in our DFT code (96 atoms): 3,534 s on 16 vCPUs (Intel Xeon).", "the phases relaxed again in r²SCAN, in our DFT code, with steps from PET-MAD (96 atoms): 65 s on 8 vCPUs (AMD EPYC).", "r²SCAN relaxations and responses to fields and strains, for 1 phase, in our DFT code (96 atoms): 1,706 s on 16 vCPUs (AMD EPYC 9755).", "the phases relaxed again in PBEsol, in our DFT code, with steps from PET-MAD (96 atoms): 55 s on 8 vCPUs (AMD EPYC).", "PBEsol relaxations and responses to fields and strains, for 1 phase, in our DFT code (96 atoms): 860 s on 16 vCPUs (AMD EPYC 9755).", "the phases relaxed again in LDA, in our DFT code, with steps from PET-MAD (96 atoms): 59 s on 8 vCPUs (AMD EPYC).", "LDA relaxations and responses to fields and strains, for 1 phase, in our DFT code (96 atoms): 569 s on 16 vCPUs (Intel Xeon).", "HSE06 single points in our DFT code, with a search for lower electronic states (96 atoms): 226 s on 16 vCPUs (AMD EPYC)."]}